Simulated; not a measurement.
{"formula": "Sr3CaF8", "space_group": "I4/mmm", "property": "elastic stiffness", "method": {"name": "r²SCAN, from the stresses under strains of about 1% with the atoms relaxed, at 0 K", "program": "dft", "known_error": "In our tests of r²SCAN on semiconductors and insulators without moments, the bulk modulus was typically 6% from the measured one (167 crystals), and the shear modulus 4%, mostly too high (57)."}, "notes": ["The constants are the independent ones, in Voigt's notation, with x along a and y in the plane of a and b.", "The first three moduli are a polycrystal's, as Hill's means of Reuss's and Voigt's bounds, and they give the sound speeds and the Debye temperature. The hydrostatic bulk modulus is a single crystal's, in the limit of zero pressure. The minimum conductivity is Cahill's estimate of what vibrations alone would carry in the same solid fully disordered, at high temperature, and isn't the crystal's.", "An elastically stable crystal can still have unstable vibrations.", "The remaining notes are on the crystal's structure and ground state.", "The gap of a halide in r²SCAN is typically 25 to 35% too narrow, by our tests."], "values": {"bulk_modulus_GPa": 77.6, "shear_modulus_GPa": 36.7, "young_modulus_GPa": 95.2, "poisson_ratio": 0.3, "elastically_stable": true, "elastic_constants_GPa": {"C11": 136, "C12": 48.5, "C13": 48.2, "C33": 136, "C44": 32.6, "C66": 32.4}, "density_g_per_cm3": 4.07, "hydrostatic_bulk_modulus_GPa": 77.6, "bulk_modulus_bounds_GPa": [77.6, 77.6], "shear_modulus_bounds_GPa": [36.4, 37.1], "universal_anisotropy_index": 0.1, "bulk_over_shear_modulus": 2.11, "young_moduli_along_x_y_z_GPa": [111, 111, 111], "linear_compressibilities_along_x_y_z_per_TPa": [4.28, 4.28, 4.31], "longitudinal_sound_speed_km_per_s": 5.58, "transverse_sound_speed_km_per_s": 3.01, "mean_sound_speed_km_per_s": 3.35, "debye_temperature_K": 401, "minimum_lattice_thermal_conductivity_W_per_m_K": 1.0}, "structure": {"cell": {"a": 5.707, "c": 11.401}, "sites": [["Sr", "2a", 0, 0, 0], ["Sr", "4d", 0, 0.5, 0.25], ["Ca", "2b", 0, 0, 0.5], ["F", "16m", 0.243, 0.243, 0.3781]], "relaxed_in": "r²SCAN", "starting_structure": "a calculated one from the Alexandria database"}, "ground_state": {"method": "r²SCAN", "program": "dft", "energy_above_hull_meV_per_atom": 10, "magnetic_order": "none"}, "run_times": {"this_property": ["r²SCAN relaxation in a fixed cell for the elastic constants, 4 runs (12 atoms, 5×5×5 k-mesh, 3 steps): 6 to 10 s each on 16 vCPUs (AMD EPYC), summing to 34 s."]}}